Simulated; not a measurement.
{"formula": "Nb2TeS3", "space_group": "Pm", "property": "refractive index and optical absorption", "method": {"name": "r²SCAN+rVV10 by independent particles, moved to HSE06's gap, without excitons, local fields, phonons or spin–orbit coupling", "program": "dft", "known_error": "We have no test on magnets, and in our tests on 54 other crystals with direct gaps over 1.2 eV, it missed the refractive index measured below the gap by 3% on average."}, "notes": ["Spin–orbit coupling, which is left out, may change the gap and this spectrum.", "The onsets share the error of HSE06's gap. In our one test on a magnet of a 4d or 5d metal HSE06's gap was about 2 eV wider than the measured one, and in 44 magnetic insulators of 3d metals it missed by 0.7 eV on average.", "The remaining notes are on the crystal's structure and ground state.", "r²SCAN+rVV10 can choose the wrong magnetic order, or give one to a crystal that really has none."], "caution": "Some of these results are doubtful; see the notes after them.", "values": {"refractive_index_at_long_wavelengths": 4.93, "electronic_permittivity": 24.3, "refractive_index_at_589_nm": 3.03, "refractive_index_at_589_nm_by_polarisation": {"nearly perpendicular to the ab plane": 2.73, "at 36° from b": 3.08, "at 36° from a": 3.26}, "birefringence_at_long_wavelengths": 2.553, "birefringence_at_589_nm": 0.53, "abbe_number": null, "onset_of_direct_absorption_at_1_per_μm_eV": 0.6, "onset_above_band_gap_eV": 0.05, "onset_of_direct_absorption_at_10_per_μm_eV": 0.63, "direct_absorption_at_589_nm_per_μm": 11, "efficiency_of_an_ideal_solar_cell_0.5_μm_thick_by_direct_absorption_percent": 16.4}, "structure": {"cell": {"a": 5.907, "b": 3.423, "c": 7.627, "beta": 121.75}, "sites": [["Nb", "1a", 0, 0, 0], ["Nb", "1b", 0.4835, 0.5, 0.9963], ["Te", "1a", 0.8639, 0, 0.3011], ["S", "1a", 0.5072, 0, 0.7743], ["S", "1b", -0.0066, 0.5, 0.7609], ["S", "1b", 0.3212, 0.5, 0.2385]], "relaxed_in": "r²SCAN+rVV10", "starting_structure": "a calculated one from the Open Quantum Materials Database"}, "ground_state": {"method": "r²SCAN+rVV10", "program": "dft", "energy_above_hull_meV_per_atom": 90, "magnetic_order": "antiferromagnetic"}, "notes_on_the_results": {"notes": ["Every transition is moved up by 0.35 eV, which makes the least direct gap 0.60 eV, as in HSE06. The band gap in HSE06 is 0.55 eV, and without phonons nothing is absorbed between the two.", "The transition across r²SCAN+rVV10's least direct gap is weak: its Kane energy 2|p|²/m is 0.01 eV, as a mean over polarisations. The first transition at that point whose mean Kane energy is 1 eV or more lies 2.74 eV higher. But absorption is strong just above that gap, so the transition across the least direct gap doesn't describe the edge.", "The polarisations' onsets lie close together: their spread, from where one reaches 1 per μm to where all do, is 0.04 eV.", "Up to 8 eV, the mean ε₂, smoothed by 0.1 eV, has peaks of 36 at 0.8 eV, 11 at 3.3 eV and 14 at 4.3 eV.", "Light of 589 nm lies above the direct gap, so the index there is the real part of a complex one, which we haven't tested and which can change fast with the wavelength. The mean index rises by 0.9431 from 656 to 486 nm, for an Abbe number of 2.2, which doesn't count, since the crystal absorbs at or near those wavelengths.", "Sunlight (AM1.5G) offers 64.8 mA/cm² above the band gap of 0.55 eV, of which a film 500 nm thick on a mirror, with no reflection at its front, absorbs 62.1 by direct transitions. With only the radiative loss of a perfect absorber with that gap, a film's efficiency would be 16.4%. That is as uncertain as the absorption near the edge.", "The shift exceeds the gap that it corrects, so the strength of the absorption near the edge is uncertain. Where that absorption is strong, the index is uncertain too, even at long wavelengths. In a magnet one shift for all transitions is crude, and those within an ion's own shell, which colour many such crystals, are missing. Its magnetic order, with its orbitals, has less symmetry than the given structure, and so adds to any difference between polarisations. Domains, or warmth, would average that part out. Local fields would lower the index and the absorption most for light polarised perpendicular to its layers. In our tests on four layered semiconductors, that index less the one within the layers was 0.2 to 0.6 too high, so a large birefringence may be half the real one, and a small one many times too small or of the wrong sign. If p, d or f levels of Te form a band edge, spin–orbit coupling mixes them, which can brighten a weak or forbidden transition, though not one that parity forbids.", "HSE06 can hold up moments and open a false gap in a compound of a 4d or 5d metal that is really a metal, as many ruthenates and molybdates are.", "The remaining notes are on the crystal's structure and ground state.", "The crystal's relaxation moved far from the starting structure.", "In its magnetic order, a distortion shifts atoms by up to 0.01 Å, which is averaged out in the structure that is given.", "Calculated moments can open a gap as narrow as this crystal's in one that is really a metal, as r²SCAN's do in TaSe₂, though a real gap may also be wider."]}, "run_times": {"this_property": ["HSE06 single point with band energies, 3 runs (24 atoms, 18 k-points, spin-polarised): from 78 s (bands at 12 k-points) to 1.9 min (bands at 14 k-points) on 32 vCPUs (AMD EPYC), summing to 5.0 min.", "PBEsol+U single point (24 atoms, 8 k-points, spin-polarised): 22 s on 4 vCPUs (AMD EPYC).", "HSE06 single point (24 atoms, 18 k-points, spin-polarised): 32 s on 32 vCPUs (AMD EPYC).", "r²SCAN+rVV10 single point with independent-particle optics (24 atoms, 192 k-points, 48-point k-mesh for the optics, 259 bands, k·p interpolation between the k-points, spin-polarised): 5.8 min on 16 vCPUs (AMD EPYC).", "r²SCAN+rVV10 single point with independent-particle optics (24 atoms, 192 k-points, 1 k-point for the optics, 70 empty bands, spin-polarised): 5.8 min on 16 vCPUs (AMD EPYC).", "Together these used 6.1 vCPU-hours."]}}